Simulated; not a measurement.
{"title": "The residual resistivity of IrAl (CsCl type) with N between the sites (begun at the place that a learned potential chose), 11.8 for each 100 of all its sites", "composition, at.%": {"Ir": 44.7, "Al": 44.7, "N": 10.5}, "the perfect crystal": "IrAl (CsCl type), Pm-3m (221)", "series": ["The residual resistivity of IrAl (CsCl type) with N between the sites (begun at the place that a learned potential chose)", "The residual resistivity of IrAl (CsCl type) with defects, about 12 for each 100 of all the crystal's sites", "The residual resistivity of conductors with N between the sites, about 12 for each 100 of all the crystal's sites"], "method": "The Kubo–Greenwood formula, summed by our own script on the levels and velocities of plane-wave PAW DFT in VASP 6.6.1, in r²SCAN, PBEsol and LDA, all on structures that PBEsol relaxed at 520 eV on 2×2×2 k-points. Each method has one self-consistent run on each cell, on 8 other inequivalent k-points, at 400 eV, with a Gaussian smearing of 0.1 eV and the PBE PAW datasets N, Al and Ir. The runs have no spin, and no moments were tried. A periodic cell conducts perfectly by itself, so each one's conductivity, as a mean over directions, was summed with an added scattering rate η of 0.1 to 0.5 eV (a Lorentzian's half width), and fitted to 1/(ρ + aη) + cη. The result is the cells' mean ρ, and the extrapolation is our own. The atoms are at rest, so it leaves out phonons, as well as grain boundaries, surfaces, spin–orbit coupling and localisation beyond the cell.", "structures found by": "Three supercells of different shapes each had 106 Ir and 106 Al sites. In each, 25 N atoms were put at random, but at least 2.45 Å apart, on images of one place. That place is the lowest that the learned potential PET-MAD found for a lone one, by relaxing it from 4 holes and points between neighbours. Each cell was shaken and relaxed on PET-MAD, and PBEsol then relaxed its atoms and its cell. The disorder is frozen in, and wasn't annealed. We didn't calculate whether the crystal would hold so much, or would hold it in this form, so a real film may instead have other defects, clusters or a second phase.", "our tests": "We compared about 680 of our results with about 3 defects for each 100 sites, in PBEsol, with the dilute limit by another method and program, which they needn't match exactly. In hosts with ample carriers, about 530 defects with no spin gave a median of 0.99 times that limit, with four fifths between 0.78 and 1.22 times, and all between 0.3 and 2.5. Another 70 weak scatterers, whose limit is under 5 µΩ·cm, gave 0.8 to 2.3 times, and 34 that were run with spin 0.2 to 1.9. In semimetals and other hosts with few carriers, 46 gave 0.1 to 3.3 times. That leaves out the cases that we call unresolved and ten whose guests lay in another place, and no larger amount was compared. The functionals share these errors, so their spread is no bound on them.", "lab check": "This method narrowly passed its lab check on crystals. r²SCAN (or PBEsol, for three with moments) was off by a factor of 1.32 on average, where our limit for passing is 1.35, against the measured residual resistivities of 21 crystals with 2 to 26% of vacancies or solutes. It gave 0.6 to 1.3 times the measured value, but 3.5 times for one nitride whose perfect crystal is unstable. It put in the right order all ten pairs that differ only in amount, and whose measured values differ by over 20%. None had interstitials or exchanged atoms, and none was of NiAl, TiN, Ru, Mo, Rh or Ir.", "doubts": ["Spin–orbit coupling, which these values lack, raised the resistivity of a lone defect of their sort by 18% in our other runs."], "results": {"r²SCAN": {"the residual resistivity, in µΩ·cm": 207, "the same from each cell alone, µΩ·cm": [205, 189, 227], "the same from η of 0.2 to 0.6 eV, µΩ·cm": 207, "the same for the perfect crystal, which should give zero, µΩ·cm": 1.2, "states at the Fermi level, per eV and atom": 0.21, "the perfect crystal's states there": 0.18}, "PBEsol": {"the residual resistivity, in µΩ·cm": 194, "the same from each cell alone, µΩ·cm": [197, 176, 210], "the same from η of 0.2 to 0.6 eV, µΩ·cm": 194, "the same for the perfect crystal, which should give zero, µΩ·cm": 1.9, "states at the Fermi level, per eV and atom": 0.23, "the perfect crystal's states there": 0.19}, "LDA": {"the residual resistivity, in µΩ·cm": 191, "the same from each cell alone, µΩ·cm": [194, 172, 206], "the same from η of 0.2 to 0.6 eV, µΩ·cm": 191, "the same for the perfect crystal, which should give zero, µΩ·cm": 2.2, "states at the Fermi level, per eV and atom": 0.23, "the perfect crystal's states there": 0.19}}, "the methods' range, as % of their mean": 8, "the resistivity over the number of defects for each 100 of all the sites, µΩ·cm": {"r²SCAN": 18, "PBEsol": 16, "LDA": 16}, "cells with as many guests that began elsewhere (each has its own random arrangements)": {"begun at the place that a DFT search chose": {"r²SCAN": {"their mean energy over these cells', eV for each guest": 0.05, "the residual resistivity, in µΩ·cm": 195}, "PBEsol": {"their mean energy over these cells', eV for each guest": 0.03, "the residual resistivity, in µΩ·cm": 186}, "LDA": {"their mean energy over these cells', eV for each guest": 0.03, "the residual resistivity, in µΩ·cm": 184}}}, "the relaxed cells, in PBEsol": {"density, g/cm³": 12.7, "the perfect crystal's density, g/cm³": 13.6, "swelling over the perfect crystal with as many sites, % by volume (unsure by 0.5 points or more)": 8.5, "a guest's mean number of host atoms within 1.25 times its distance from the second nearest": {"Al": 2.5, "Ir": 2.2}, "the largest principal strain of any cell against the perfect crystal, at equal volumes, % (unsure by up to 2 points)": 2.3, "rms move of the atoms from their sites, Å": 0.26, "shortest and typical distance from an atom of the first element to the nearest of the second, Å": {"N–N": [2.52, 2.78], "N–Al": [1.79, 1.87], "N–Ir": [1.96, 2.03], "Al–Al": [2.66, 2.9], "Al–Ir": [2.36, 2.5], "Ir–Ir": [2.7, 2.86]}}, "the first cell": {"vectors, Å": [[0.035, -12.548, 6.049], [3.048, -6.335, -12.201], [15.158, 3.11, 3.058]], "atoms, Å": [["N", 12.19, -5.15, -4.68], ["N", 2.85, -10.99, 2.7], ["N", 9.1, -10.84, 0.49], ["N", 9.13, -8.48, 1.59], ["N", 15.19, -4.94, 4.14], ["N", 6.14, -1.68, -3.38], ["N", 5.9, -14.12, -5.86], ["N", 10.52, -3.3, -7.12], ["N", 7.84, -3.83, 2.96], ["N", 14.99, -7.87, -3.13], ["N", 15.15, -3.66, 1.64], ["N", 7.97, -15.62, -4.27], ["N", 11.43, -1.75, 3.07], ["N", 9.2, -5.71, 4.57], ["N", 3.31, -10.98, 0.1], ["N", 13.45, -2.85, -3.59], ["N", 6.17, -11.01, 6.26], ["N", 7.67, -8.84, -6.2], ["N", 12.11, -14.12, -3.97], ["N", 2.56, -6.17, -1.52], ["N", 8.66, -6.21, -7.54], ["N", 15.23, 0.34, -1.51], ["N", 7.57, -6.36, -5.05], ["N", 12.36, -7.66, -3.41], ["N", 1.51, -12.66, 4.41], ["Al", 4.43, -10.86, -7.56], ["Al", 4.61, -17.37, -4.74], ["Al", 4.53, -14.07, -4.58], ["Al", 4.67, -14.21, -1.69], ["Al", 4.41, -10.9, -4.54], ["Al", 4.49, -10.96, -1.47], ["Al", 4.52, -10.86, 1.56], ["Al", 4.56, -11.03, 4.51], ["Al", 4.49, -7.79, -7.7], ["Al", 4.41, -7.87, -4.62], ["Al", 4.52, -7.84, -1.58], ["Al", 4.6, -7.74, 1.6], ["Al", 4.45, -7.49, 4.63], ["Al", 4.57, -4.78, -7.76], ["Al", 4.47, -4.74, -4.75], ["Al", 4.36, -4.93, -1.49], ["Al", 4.6, -4.65, 1.68], ["Al", 7.64, -10.74, -7.47], ["Al", 4.64, -14.32, 1.45], ["Al", 4.54, -1.91, -1.55], ["Al", 4.5, -1.71, 1.47], ["Al", 7.66, -17.45, -4.76], ["Al", 7.45, -13.85, -4.64], ["Al", 7.55, -14.13, -1.61], ["Al", 7.7, -10.93, -4.52], ["Al", 7.59, -10.91, -1.51], ["Al", 7.52, -10.89, 1.54], ["Al", 7.47, -10.97, 4.67], ["Al", 7.56, -7.76, -7.72], ["Al", 7.61, -8.1, -4.48], ["Al", 7.49, -7.76, -1.66], ["Al", 7.36, -7.84, 1.47], ["Al", 7.61, -7.85, 4.6], ["Al", 10.34, -14.25, -4.58], ["Al", 7.43, -4.78, -7.63], ["Al", 7.51, -4.62, -4.55], ["Al", 7.59, -4.85, -1.5], ["Al", 7.67, -4.86, 1.44], ["Al", 10.71, -11.07, -7.62], ["Al", 7.57, -14.14, 1.45], ["Al", 7.47, -1.73, -1.65], ["Al", 7.62, -1.74, 1.49], ["Al", 10.89, -7.98, -7.6], ["Al", 7.56, 1.52, 1.48], ["Al", 10.68, -13.98, -1.54], ["Al", 10.74, -11.07, -4.58], ["Al", 10.56, -10.96, -1.46], ["Al", 10.64, -11.0, 1.56], ["Al", 10.65, -11.11, 4.55], ["Al", 10.87, -7.96, -4.53], ["Al", 10.83, -7.73, -1.66], ["Al", 10.92, -7.96, 1.41], ["Al", 10.71, -8.01, 4.56], ["Al", 13.9, -14.45, -4.64], ["Al", 10.52, -5.13, -7.73], ["Al", 10.46, -4.55, -4.46], ["Al", 10.5, -4.67, -1.35], ["Al", 10.63, -4.85, 1.57], ["Al", 10.73, -4.74, 4.65], ["Al", 10.49, -1.55, -4.5], ["Al", 10.48, -1.45, -1.46], ["Al", 10.67, -1.45, 1.31], ["Al", 13.78, -7.86, -7.39], ["Al", 10.66, 1.43, 1.39], ["Al", 13.77, -14.12, -1.74], ["Al", 13.71, -11.18, -4.63], ["Al", 13.72, -11.11, -1.52], ["Al", 13.65, -11.02, 1.4], ["Al", 13.73, -11.09, 4.41], ["Al", 13.76, -7.79, -4.65], ["Al", 13.65, -7.8, -1.7], ["Al", 13.76, -7.96, 1.44], ["Al", 13.76, -8.0, 4.52], ["Al", 13.77, -7.86, 7.49], ["Al", 13.75, -4.77, -7.78], ["Al", 13.83, -4.4, -4.65], ["Al", 13.74, -4.62, -1.4], ["Al", 13.71, -4.89, 1.55], ["Al", 13.44, -4.88, 4.69], ["Al", 16.78, -11.12, -4.6], ["Al", 13.62, -1.51, -4.85], ["Al", 13.6, -1.62, -1.75], ["Al", 13.63, -1.77, 1.66], ["Al", 16.61, -7.79, -7.39], ["Al", 13.68, 1.47, 1.52], ["Al", 16.73, -4.73, -7.65], ["Al", 16.77, -14.18, -1.71], ["Al", 16.81, -11.14, -1.63], ["Al", 16.73, -11.08, 1.31], ["Al", 1.65, -14.25, 1.39], ["Al", 16.56, -7.82, -4.48], ["Al", 16.58, -7.89, -1.62], ["Al", 1.55, -11.07, -1.66], ["Al", 1.67, -11.19, 1.24], ["Al", 1.59, -10.8, 4.21], ["Al", 16.73, -4.62, -4.66], ["Al", 16.67, -4.64, -1.6], ["Al", 1.54, -7.81, -1.58], ["Al", 1.69, -7.56, 1.72], ["Al", 4.6, -13.97, -7.48], ["Al", 16.76, -1.62, -4.77], ["Al", 1.5, -4.58, -4.74], ["Al", 1.33, -4.81, -1.25], ["Al", 1.5, -4.58, 1.72], ["Al", 1.58, -1.98, -1.47], ["Al", 4.56, -7.94, -10.69], ["Ir", 3.0, -12.39, -8.92], ["Ir", 15.16, 3.08, 3.0], ["Ir", 3.14, -15.83, -6.23], ["Ir", 3.12, -15.75, -3.23], ["Ir", 3.03, -12.51, -6.04], ["Ir", 3.07, -12.57, -3.09], ["Ir", 3.11, -13.0, -0.17], ["Ir", 3.21, -13.0, 3.01], ["Ir", 3.01, -9.34, -9.1], ["Ir", 2.87, -9.38, -6.12], ["Ir", 2.96, -9.38, -3.06], ["Ir", 3.02, -8.95, 0.02], ["Ir", 3.08, -8.96, 3.15], ["Ir", 3.09, -6.28, -9.31], ["Ir", 3.04, -6.24, -6.3], ["Ir", 2.99, -6.23, -3.45], ["Ir", 3.13, -6.11, 0.42], ["Ir", 3.01, -5.99, 3.27], ["Ir", 3.04, -3.25, -6.3], ["Ir", 3.0, -3.35, -3.08], ["Ir", 3.04, -3.23, 0.09], ["Ir", 3.06, -0.16, -0.06], ["Ir", 6.06, -16.08, -6.3], ["Ir", 6.02, -15.81, -3.22], ["Ir", 6.07, -12.06, -6.05], ["Ir", 6.06, -12.44, -3.06], ["Ir", 6.09, -12.56, -0.08], ["Ir", 6.02, -12.27, 3.02], ["Ir", 6.0, -9.36, -9.08], ["Ir", 5.71, -9.32, -6.09], ["Ir", 5.98, -9.44, -3.07], ["Ir", 6.07, -9.32, -0.07], ["Ir", 6.05, -9.32, 3.05], ["Ir", 5.81, -9.05, 5.87], ["Ir", 6.08, -6.34, -9.32], ["Ir", 5.81, -6.32, -6.18], ["Ir", 5.89, -6.43, -3.08], ["Ir", 6.06, -6.28, 0.01], ["Ir", 6.07, -6.27, 3.09], ["Ir", 6.0, -3.23, -6.16], ["Ir", 5.93, -3.66, -2.95], ["Ir", 6.06, -3.34, 0.01], ["Ir", 5.93, -3.12, 3.07], ["Ir", 6.02, -0.46, -0.17], ["Ir", 9.43, -15.8, -2.85], ["Ir", 9.16, -12.52, -6.08], ["Ir", 9.09, -12.5, -3.02], ["Ir", 9.05, -12.82, -0.05], ["Ir", 8.99, -12.6, 3.07], ["Ir", 9.57, -9.52, -6.11], ["Ir", 9.21, -9.43, -3.14], ["Ir", 9.15, -9.03, -0.4], ["Ir", 9.08, -9.58, 3.3], ["Ir", 9.2, -9.63, 6.05], ["Ir", 9.13, -6.52, -9.51], ["Ir", 9.53, -6.37, -5.74], ["Ir", 9.23, -6.31, -2.96], ["Ir", 9.13, -6.23, -0.06], ["Ir", 9.19, -6.75, 2.81], ["Ir", 8.85, -3.19, -5.99], ["Ir", 8.91, -3.24, -2.95], ["Ir", 9.13, -3.11, 0.03], ["Ir", 9.53, -2.8, 2.99], ["Ir", 8.98, -0.08, -0.04], ["Ir", 12.29, -16.07, -3.33], ["Ir", 12.23, -13.06, -5.85], ["Ir", 12.12, -12.42, -2.91], ["Ir", 12.08, -12.53, 0.01], ["Ir", 12.09, -12.57, 2.99], ["Ir", 12.4, -9.48, -6.0], ["Ir", 12.2, -9.71, -2.96], ["Ir", 12.23, -9.42, -0.11], ["Ir", 12.19, -9.54, 3.0], ["Ir", 12.26, -9.59, 5.97], ["Ir", 12.09, -6.36, -9.27], ["Ir", 12.27, -6.22, -6.38], ["Ir", 12.15, -5.76, -2.72], ["Ir", 12.23, -6.31, 0.04], ["Ir", 12.23, -6.53, 3.04], ["Ir", 12.16, -6.51, 6.07], ["Ir", 12.44, -3.11, -6.53], ["Ir", 11.67, -3.0, -2.78], ["Ir", 12.17, -3.16, 0.08], ["Ir", 12.23, -3.58, 3.07], ["Ir", 12.23, -0.08, -0.02], ["Ir", 12.17, 0.18, 3.02], ["Ir", 15.32, -15.8, -3.19], ["Ir", 15.24, -12.74, -3.19], ["Ir", 15.27, -12.63, -0.23], ["Ir", 15.23, -12.64, 2.56], ["Ir", 15.26, -9.56, -6.01], ["Ir", 15.26, -9.9, -3.08], ["Ir", 15.24, -9.55, -0.14], ["Ir", 15.24, -9.55, 2.87], ["Ir", 15.1, -9.55, 6.06], ["Ir", 15.21, -6.16, -6.1], ["Ir", 15.19, -5.83, -3.1], ["Ir", 15.21, -6.37, -0.12], ["Ir", 15.3, -6.63, 3.02], ["Ir", 15.25, -6.07, 6.11], ["Ir", 15.31, -3.12, -6.26], ["Ir", 15.42, -2.98, -3.18], ["Ir", 15.15, -3.0, -0.34], ["Ir", 15.02, -2.89, 3.55], ["Ir", 15.14, -0.25, 0.38], ["Ir", 15.13, -0.02, 3.21]]}, "run_times": ["relaxations with the learned potential PET-MAD, and not DFT, 5 runs (55 to 237 atoms): 29 to 214 s each on 4 vCPUs (AMD EPYC).", "PBEsol relaxation, in VASP, 8 runs (212 to 237 atoms): 1,059 to 9,941 s each on 32 vCPUs (AMD EPYC, Intel Xeon).", "r²SCAN single point with optical matrix elements, in VASP, 6 runs (212 to 237 atoms): 1,613 to 6,864 s each on 32 vCPUs (AMD EPYC, Intel Xeon).", "PBEsol single point with optical matrix elements, in VASP, 6 runs (212 to 237 atoms): 1,468 to 3,288 s each on 32 vCPUs (AMD EPYC, Intel Xeon).", "LDA single point with optical matrix elements, in VASP, 6 runs (212 to 237 atoms): 1,101 to 3,073 s each on 32 vCPUs (AMD EPYC)."]}